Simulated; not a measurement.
{"property": "adsorption energy", "adsorbate": "Zr(NEtMe)4", "adsorbate_name": "tetrakis(ethylmethylamido)zirconium", "adsorbate_formula": "C12H32N4Zr", "surface": "bare bixbyite In₂O₃(111)", "series": ["Adsorption of compounds of Zr on bare bixbyite In₂O₃(111), changing the ligands", "Adsorption of Zr(NEtMe)4 on bare oxides, changing the oxide", "Adsorption of Zr(NEtMe)4 on bixbyite In₂O₃(111), changing how the surface is ended"], "definition": "The energy of the slab with one adsorbate, less those of the relaxed clean slab and the free adsorbate, so that a negative one means binding. It has no zero-point, thermal or spin–orbit term.", "method": "Plane-wave PAW DFT, with a dipole correction and Gaussian smearing of 0.01 eV, extrapolated to none. r²SCAN+rVV10 relaxed the slabs at a cutoff of 570 eV with the Γ point. rev-vdW-DF2, RPBE-D3, HSE06-D3 and ωB97M-V are self-consistent single points on those structures, at 510 eV (570 for ωB97M-V). D3 is the dftd3 library's, with zero damping for RPBE and Becke–Johnson damping for HSE06. The free adsorbate is in a box, at Γ, relaxed from a conformer that the learned potential OrbMol chose. The DFT code's cutoffs are the middle of a smooth edge, and its single points have its search for lower electronic states. The slab's runs have no spin, and that with the adsorbate was tested for a magnetic state.", "slab": "The slab was cut from the bulk crystal, with 3 trilayers, of which the lowest is held. Its back is bare and relaxed. Its cell has 72 O and 48 In, and one adsorbate on one side, which is 0.56 per nm².", "search": "The learned potential PET-MAD with D3 and another learned potential proposed poses from 240 starts and 48 further moves. DFT took a few steps in 10 trials, and went on to relax 1. The search was for the whole molecule, and didn't look for its reactions, whose products may lie much lower. Starts were put in contact, so a barrier may lie between the gas and a structure here.", "known_errors": "Against 25 measured energies of small molecules on bare MgO, TiO₂ and ZnO, r²SCAN+rVV10 passed our check. It missed them by 0.12 eV on average (20% of their mean), always binding too strongly, and changes between like cases by 0.08 eV (23%). The other methods' errors in the energies were 9% in rev-vdW-DF2, 17% in RPBE-D3, 24% in HSE06-D3 and 19% in ωB97M-V. None of those adsorbates had Zr, so this case counts as unchecked. In 76 adsorptions of molecules on silicon and, less often, its oxide and nitride, mostly weak ones, the mean differences from our values corrected to CCSD(T) were 8% (0.05 eV) for r²SCAN+rVV10, 10% for rev-vdW-DF2, 12% for ωB97M-V, 15% for RPBE-D3 and 17% for HSE06-D3. In 70 random cases, two searches that were at least as thorough as this one differed by over 0.05 eV in five (by up to 1.2 eV, or about 50%), and in a sixth only one of them found a minimum with the molecule whole. So a lower structure is missed in a few per cent or more. In 25 cases, 1.3 to 2 times the area moved the energy by 0.02 eV on average (1%), and 0.19 at most. In 27 cases on nine crystalline faces, a slab half as thick again moved it by 0.01 eV on average (1%) and 0.08 at most, but on rutile TiO₂(110) the thickness moved it by up to 0.3 eV (12%).", "adsorption_energy_eV": {"r²SCAN+rVV10": -3.32, "rev-vdW-DF2": -2.55, "RPBE-D3": -2.38, "HSE06-D3": -3.36, "ωB97M-V": -3.45}, "agreement": "The 5 functionals agree on the sign. They span 1.07 eV, or 32% of r²SCAN+rVV10's value.", "log10_of_the_desorption_rate_per_s": {"about": "Only an estimate, which takes the binding energy for the barrier. Its prefactor of 1e16 per second is assumed, and could be off by two or three powers of ten. Each 0.1 eV of error in the energy is about another, and r²SCAN+rVV10 mostly binds too strongly, so the true rate is probably higher, and may lie outside the range. A reaction may come first.", "150 °C": {"r²SCAN+rVV10": -24, "range_over_the_functionals": [-25, -12]}, "300 °C": {"r²SCAN+rVV10": -13, "range_over_the_functionals": [-14, -5]}}, "in_r²SCAN+rVV10": {"geometry": {"about": "A bond here is a distance within 0.4 Å of the sum of two covalent radii, or 0.3 Å with H.", "binding": "Its Zr is bonded to 1 O of the surface; 2 of its N are each bonded to 1 In of the surface.", "bonds_to_the_surface": {"adsorbate Zr (which had bonds to 4 N) to surface O (which had bonds to 3 In)": {"ang": [2.25], "bond_index_ICOBI": [0.39]}, "adsorbate N (which had bonds to 2 C and 1 Zr) to surface In (which had bonds to 5 O)": {"ang": [2.3, 2.4], "bond_index_ICOBI": [0.44, 0.35]}}, "height_of_its_lowest_N_over_the_outermost_O_ang": 1.1, "its_most_changed_bonds_free_and_adsorbed_ang": {"Zr–N": [[2.072, 2.285], [2.054, 2.206], [2.063, 2.016], [2.076, 2.106]], "C–N": [[1.446, 1.476], [1.449, 1.468], [1.449, 1.468], [1.45, 1.467]], "C–H": [[1.101, 1.087], [1.104, 1.091], [1.095, 1.102], [1.097, 1.091]]}, "largest_move_in_the_slab_but_for_H_ang": {"O": 0.19}, "shortest_distance_to_its_periodic_images_ang": 5.49}, "parts_of_the_energy_eV": {"straining_the_slab": 0.56, "straining_the_adsorbate": 1.47, "between_its_periodic_images_without_the_slab": -0.01, "joining_the_two_in_those_shapes": -5.34}, "rVV10's_term_within_the_whole_eV": -1.25, "bader_charges_e": {"net_on_the_adsorbate's_atoms": 0.19, "at_its_closest_bonds_before_and_after": {"adsorbate Zr (which had bonds to 4 N)": [2.37, 2.41], "surface O (which had bonds to 3 In)": [-1.23, -1.32], "adsorbate N (which had bonds to 2 C and 1 Zr)": [-1.26, -1.21], "surface In (which had bonds to 5 O)": [1.89, 1.91]}}, "dipole_of_the_free_adsorbate_debye": 0.41, "shift_of_the_vacuum_level_on_adsorption_eV": -0.85, "structure": {"about": "In Å, from the slab's nearest atom, with z along the outward normal.", "cell_ang": [[14.324, 0.0, 0.0], [-7.162, 12.405, 0.0], [0.0, 0.0, 32.0]], "adsorbate": ["Zr -2.04 3.52 1.85", "C -5.06 1.12 2.61", "C -3.84 1.80 3.22", "N -2.61 1.68 2.45", "C -2.05 0.34 2.49", "H -5.34 1.62 1.68", "H -4.86 0.07 2.39", "H -5.92 1.17 3.28", "H -3.67 1.40 4.23", "H -4.07 2.86 3.37", "H -1.11 0.29 1.93", "H -1.86 0.04 3.53", "H -2.72 -0.39 2.04", "C -3.66 7.13 2.58", "C -3.24 6.31 1.37", "N -3.68 4.90 1.33", "C -5.04 4.77 1.87", "H -3.44 6.62 3.52", "H -4.72 7.37 2.55", "H -3.12 8.08 2.57", "H -3.62 6.84 0.47", "H -2.15 6.32 1.27", "H -5.08 4.99 2.94", "H -5.40 3.76 1.70", "H -5.74 5.46 1.38", "C -2.25 3.43 6.11", "C -1.32 3.20 4.92", "N -1.53 4.13 3.80", "C -1.16 5.47 4.21", "H -3.30 3.42 5.78", "H -2.06 4.37 6.61", "H -2.12 2.63 6.84", "H -0.28 3.28 5.27", "H -1.45 2.18 4.55", "H -1.24 6.17 3.38", "H -0.13 5.52 4.59", "H -1.81 5.86 5.01", "C 0.61 6.48 1.34", "C 0.97 5.04 1.65", "N 0.06 4.03 1.11", "C 0.62 2.73 1.49", "H 1.49 7.12 1.45", "H -0.16 6.89 1.99", "H 0.23 6.56 0.32", "H 1.06 4.91 2.74", "H 1.98 4.86 1.24", "H 0.73 2.64 2.58", "H 1.63 2.59 1.06", "H 0.02 1.89 1.12"], "nearest_atoms_of_the_slab": ["O 0.00 0.00 0.00", "O -2.04 2.95 -0.32", "In -0.30 4.07 -1.16", "O -5.47 2.95 -0.51", "In -3.71 4.18 -0.96", "O 0.32 8.28 -1.43", "In 2.06 7.11 -1.37", "O -7.48 6.33 -0.32", "O -3.48 0.26 -0.40", "O -3.89 8.09 -1.84", "In -5.44 0.87 -0.88", "In -5.77 7.49 -0.96", "In -1.81 7.66 -1.35", "O -1.91 5.57 -1.35", "O 1.59 4.99 -1.51", "In 1.74 0.73 -0.98", "In -7.05 4.34 -0.87", "O 3.77 6.26 -0.47", "In -1.60 0.96 -1.14", "O 0.25 2.05 -1.80", "O -5.24 5.53 -1.61", "In 3.67 4.27 -1.13", "O 3.17 2.23 -1.60", "O -5.52 9.35 0.02", "O -7.42 0.14 -0.46", "O -1.93 9.57 -0.48", "O -1.84 -2.92 0.02", "In -3.32 -1.80 -0.98"]}}, "orbital_levels_from_the_vacuum_eV": {"about": "A thin slab's edges differ from a thick crystal's, and may be those of either face. An empty level within 1.2 eV of the vacuum is left out.", "r²SCAN+rVV10": {"clean_slab_over_the_whole_zone": {"highest_filled": -6.5, "lowest_empty": -5.09}, "free_adsorbate": {"highest_filled": -4.65}, "with_the_adsorbate_on_the_mesh": {"highest_filled": -5.04, "lowest_empty": -4.17, "shares_of_those_on_the_adsorbate": [0.97, 0.04]}}, "HSE06": {"clean_slab_over_the_whole_zone": {"highest_filled": -7.18, "lowest_empty": -4.79}, "free_adsorbate": {"highest_filled": -5.28}, "with_the_adsorbate_on_the_mesh": {"highest_filled": -5.61, "lowest_empty": -3.94, "shares_of_those_on_the_adsorbate": [0.98, 0.03]}}}, "runs_below": "They are those on the slab with its adsorbate, and any that ran out of memory. The references' had like inputs, and are left out with their warnings. The first steps were stopped after six on purpose, which the DFT code can call a failure.", "run_times": ["relaxations with a learned potential, and not DFT (169 atoms): 60 s on one shared H100.", "search for poses with the learned potential PET-MAD-S 1.6.0 and D3 (169 atoms): 3,945 s on 16 vCPUs (AMD EPYC).", "r²SCAN+rVV10 first steps from several poses in the DFT code, 3 runs (169 atoms): 620 to 736 s each on 8 vCPUs (AMD EPYC, Intel Xeon).", "r²SCAN+rVV10 relaxation (169 atoms): 553 s on 8 vCPUs (AMD EPYC).", "r²SCAN+rVV10 single point (169 atoms): 344 s on 16 vCPUs (Intel Xeon).", "rev-vdW-DF2 and RPBE single points (169 atoms): 103 s on 8 vCPUs (Intel Xeon).", "HSE06 single point (169 atoms): 805 s on 8 vCPUs (AMD EPYC).", "run in the DFT code that needed more memory: 443 s on 8 vCPUs (AMD EPYC).", "ωB97M-V single point (169 atoms): 1,576 s on 16 vCPUs (AMD EPYC)."]}